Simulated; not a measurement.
{"formula": "Hf4Co7Ge6", "space_group": "Im-3m", "property": "orbital make-up of the electronic states", "method": {"name": "r²SCAN, with Löwdin's projections of the states", "program": "our DFT code", "known_error": "In our tests on 61 crystals, our DFT code and VASP agreed within 0.05 eV on a centre and 1 point on a share nine times in ten, but another choice of orbitals often changes a share by 10 to 60% of itself, and typically moves a centre by 0.1 eV, or by 0.3 for an early metal's d and 0.7 for a metal's p."}, "notes": ["Our DFT code projects the states on free atoms' orbitals, made orthogonal by Löwdin's method, and our own script averages over energy, so counts and shares are approximate.", "A shell's centre is the mean energy of the middle 80% of its filled states, over all its element's atoms, and its marks are the means around their 10% and 90% points. Its count includes its share of the bonds, so a formally empty shell has one too.", "Energies are from the Fermi level, and states are counted down to −12 eV, or −17 for Hf 5d, Ge 4s and Ge 4p. A shell may have gaps between its marks, so its centre is a mean and needn't be a level. Weight in a distant band can pull a mark far out, and the centre too.", "Densities of states are of both spins, and are converged to about 5%, except beside narrow peaks and in dips. Those at the Fermi level are averaged over about 0.1 eV, so beside a steep edge they take in its tail.", "The rest of the states lies in shells that aren't named, such as most elements' outer s, or in no orbital, as between the atoms. Most metals' empty p shells aren't projected on, so their neighbours' counts and shares take in part of that weight.", "These states are calculated without spin–orbit coupling, which would split Hf 5d.", "The remaining notes are on the crystal's structure and ground state.", "r²SCAN can give a metal moments that are too large, or that the real one lacks, and can choose the wrong order."], "caution": "The crystal's structure or ground state is in some doubt; see the notes after the results.", "values": {"filled_shells": {"Hf 5d": {"electrons_per_atom": 3.2, "centre_eV": -3.31, "lower_mark_eV": -7.8, "upper_mark_eV": -1.0}, "Co 3d": {"electrons_per_atom": 7.9, "centre_eV": -2.21, "lower_mark_eV": -4.0, "upper_mark_eV": -1.0}, "Ge 4s": {"electrons_per_atom": 1.3, "centre_eV": -9.81, "lower_mark_eV": -11.7, "upper_mark_eV": -5.3}, "Ge 4p": {"electrons_per_atom": 3.1, "centre_eV": -4.15, "lower_mark_eV": -7.2, "upper_mark_eV": -1.6}}, "states_at_the_fermi_level_per_eV_per_atom": 0.37, "mean_states_per_eV_per_atom_in_ranges_from_the_fermi_level": {"−1.5 to 0 eV": 0.75, "−0.3 to 0 eV": 0.2, "0 to 0.3 eV": 0.53, "0 to 1.5 eV": 0.57}, "shares_at_the_fermi_level_percent": {"Co 3d": 61, "Hf 5d": 25, "Ge 4p": 11, "Ge 4s": 1, "the rest": 2}, "states_at_the_fermi_level_per_eV_per_atom_of_its_element": {"Hf 5d": 0.4, "Co 3d": 0.56, "Ge 4s": 0.014, "Ge 4p": 0.11}}, "structure": {"cell": {"a": 7.8}, "sites": [["Hf", "8c", 0.25, 0.25, 0.25], ["Co", "2a", 0, 0, 0], ["Co", "12d", 0.25, 0, 0.5], ["Ge", "12e", 0.3164, 0, 0]], "relaxed_in": "r²SCAN", "starting_structure": "a calculated one from the Materials Project"}, "ground_state": {"method": "r²SCAN", "program": "our DFT code", "energy_above_hull_meV_per_atom": 0, "magnetic_order": "ferrimagnetic"}, "notes_on_the_results": {"notes": ["Within 1.5 eV of the Fermi level the density of states, per eV and atom and averaged over about 0.1 eV, is highest (1.46) at −1.25 eV. Within 1.5 eV of the Fermi level it is lowest (0.11) at −0.25 eV.", "The remaining notes are on the crystal's structure and ground state.", "In its magnetic order, a distortion strains the crystal by up to 0.2% and shifts atoms by up to 0.02 Å, which is averaged out in the structure that is given."]}, "run_times": {"this_property": ["Our DFT code, r²SCAN single point with density of states (34 atoms, 144 k-points, 726-point k-mesh for the density of states, spin-polarised): 14 min on 16 vCPUs (AMD EPYC)."]}}